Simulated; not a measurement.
{"material": "amorphous Si₇₄Y₂₆ oxide", "nominal_atomic_percent": {"O": 65.16, "Si": 25.78, "Y": 9.06}, "how_its_cells_were_made": "The learned potential PET-MAD-S 1.6 cooled 6 melts of about 100 atoms (starting temperature 3800 to 4400 K) at 83 to 96 K/ps, with its pressure corrected to DFT's, to 45% of their starting temperature, and then to 300 K in a few ps. VASP, in r²SCAN+rVV10 without spin, then relaxed each glass's atoms and volume at 0 K. Springs kept the hot anions from pairing. So fast a quench leaves more disorder than a real glass has, and the composition may really crystallise or unmix.", "cells": 6, "density": {"method": "The volume that VASP's r²SCAN+rVV10 gave after the learned potential's quench.", "known_error": "It was 4% from the measured density (root mean square) in 45 oxide glasses and dense films.", "g_per_cm3": 3.0}, "thermal_conductivity": {"method": "Calculated by the harmonic theory of Allen and Feldman, in r²SCAN+rVV10 without spin, by our plane-wave PAW DFT code. That relaxed each cell's atoms again at its volume, to 0.003 eV/Å, and found its force constants by perturbation theory, at 500 eV and Γ. They were interpolated to 4×4×4 wavevectors, with the long-ranged forces of the Born charges. A mode's diffusivity sums its couplings to the others by the heat flux, and we gave that sum's delta function a Gaussian's standard deviation of 1.3 to 1.4 meV, which is four spacings of the lower half of the modes. The modes have Bose–Einstein statistics, and the structure is frozen at every temperature. Anharmonicity, the long free paths of sound waves, any electrons' heat and a film's interfaces are left out.", "known_error": "It usually reads low, and it failed its check on films. For about 55 bulk oxide glasses at room temperature, it gave a median 0.8 of the measured value, and 0.65 to 1.1 for eight in ten. About a quarter of those were measured as diffusivities, which we multiplied by our own heat capacities. For 19 oxide and nitride films the median was 0.8 too, but that range was 0.5 to 1.6, and it predicted the changes between one laboratory's films no better than assuming none. In–Zn and In–Ga–Zn oxides read 0.45 to 0.75, and no oxide of Hf or Zr could be checked. Other temperatures are nearly unchecked, and the cold values can be much lower still, as Si₃N₄'s was at 100 K.", "numerical_tests": "In tests on three to fourteen oxide cells each, other k-points, a higher cutoff or HSE06 moved the value at 300 K by under 2%. Twice the atoms moved Al₂O₃'s by 2%, and SiO₂'s by −1 ± 8%. VASP's force constants, with our own sum, agreed within 3% in two cells.", "at_300_k_w_per_m_k": 0.748, "its_standard_error_over_the_cells": 0.02, "by_cell_at_300_k_w_per_m_k": {"1": 0.708, "2": 0.732, "3": 0.726, "4": 0.788, "5": 0.829, "6": 0.705}, "thermal_diffusivity_at_300_k_mm2_per_s": 0.403, "by_temperature_w_per_m_k": {"100 K": 0.395, "150 K": 0.533, "200 K": 0.628, "250 K": 0.697, "300 K": 0.748, "400 K": 0.82, "500 K": 0.865, "600 K": 0.895}}, "minimum_thermal_conductivity": {"method": "Cahill and Pohl's formula, for comparison, with the speeds of sound from Voigt's averages of VASP's r²SCAN+rVV10 elastic constants. For those a learned potential proposed how the ions follow a strain.", "known_error": "For about 75 oxides and nitrides, the value at 300 K was a median 1.0 times the measured one, and 0.7 to 1.6 for eight in ten. Such cells' Young's moduli average about a fifth under the measured ones, so the speeds are probably a tenth low.", "longitudinal_and_transverse_speeds_km_per_s": [5.43, 3.09], "at_300_k_w_per_m_k": 0.97, "at_high_temperature_w_per_m_k": 1.1}, "thermodynamics": {"method": "Our harmonic sums over the same r²SCAN+rVV10 modes of our DFT code, at constant volume.", "known_error": "They weren't checked against measurements. They leave out anharmonicity, expansion, the glass transition and the configurational entropy.", "heat_capacity_j_per_g_k": {"100 K": 0.237, "150 K": 0.364, "200 K": 0.466, "250 K": 0.55, "300 K": 0.618, "400 K": 0.72, "500 K": 0.788, "600 K": 0.834}, "vibrational_entropy_at_300_k_j_per_k_and_mole_of_atoms": 15.9, "zero_point_energy_mev_per_atom": 94.4}, "vibrations": {"method": "Our sums over the same harmonic r²SCAN+rVV10 modes and Allen–Feldman diffusivities of our DFT code, with the cells pooled. A participation ratio is 1 where all atoms share a mode's energy equally.", "known_error": "They weren't checked against measurements. In four cells of various glasses, VASP's wavenumbers agreed within about 5 cm⁻¹ (root mean square). So small a cell describes the lowest band poorly, and overstates a localised mode's participation ratio.", "columns": ["per cent of the modes", "their mean diffusivity in mm²/s", "per cent of the conductivity at 300 K", "their mean participation ratio at Γ", "per cent of the infrared intensity at Γ, by the Born charges of every cell"], "by_wavenumber_per_cm": {"0 to 100": [6.9, 0.795, 21.1, 0.33, 0.4], "100 to 200": [14.4, 0.551, 29.7, 0.4, 2.1], "200 to 300": [13.2, 0.385, 17.6, 0.44, 3.7], "300 to 400": [12.7, 0.32, 12.6, 0.44, 6.3], "400 to 500": [12.0, 0.291, 9.4, 0.44, 10.8], "500 to 600": [7.2, 0.22, 3.7, 0.33, 5.7], "600 to 700": [4.4, 0.17, 1.4, 0.29, 2.9], "700 to 800": [5.5, 0.188, 1.5, 0.25, 4.4], "800 to 900": [4.3, 0.094, 0.5, 0.14, 7.4], "900 to 1000": [6.0, 0.128, 0.7, 0.13, 20.0], "1000 to 1100": [8.1, 0.206, 1.1, 0.19, 25.0], "1100 to 1200": [4.7, 0.279, 0.6, 0.14, 9.8], "1200 to 1300": [0.8, 0.169, 0.1, 0.06, 1.6]}}, "dielectric_response": {"method": "Perturbation theory in r²SCAN+rVV10 by our DFT code, on a shifted 2×2×2 mesh, with the ions' part from the harmonic modes at Γ. One soft mode can dominate that part in a cell, so these are medians over every cell.", "known_error": "These weren't themselves checked against measurements. In 356 oxide cells both constants were a median 2% above those of a method in VASP, whose static constant erred by about 25% against measured oxides. That one was 1.6 to 1.8 times too high for five of nine films with much La or Zr, and only 0.4 to 0.6 of the four highest measured constants, those of Nb₂O₅, SrTa₂O₆, LaLuO₃ and a bismuth borate.", "electronic_dielectric_constant": 2.58, "static_dielectric_constant": 6.84, "mean_born_charges_e": {"O": -1.77, "Si": 3.23, "Y": 3.52}}, "run_times": ["r²SCAN+rVV10 relaxation, perturbation theory with a field and Allen–Feldman sums in our DFT code, 6 runs (98 to 103 atoms): 427 to 583 s each on 16 vCPUs (AMD EPYC)."]}